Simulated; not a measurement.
{"formula": "Y3Au3Ga8", "space_group": "C2/m", "property": "Bader charges", "method": {"name": "r²SCAN, with Bader's analysis of the density", "program": "our DFT code", "known_error": "In our tests on over 100 crystals, our DFT code's and VASP's mean charges of an element differed by 0.01 e in the median, and by about 0.3 e at most, in perchlorates, where our DFT code's match a calculation with all the electrons."}, "notes": ["Sites are numbered by element in the order of the structure's list, and are given only where an element's atoms differ by 0.05 e or more.", "A Bader charge is not an oxidation state: in a salt it's usually smaller, and in an alloy it also counts how the atoms share the space.", "Our own script averages the atoms' charges, and gives any maximum of the density on a bond between two like atoms of a non-metal or metalloid to those atoms.", "Electrons between the atoms, as in an electride, count as an atom's unless the density has a maximum there.", "The values leave out spin–orbit coupling."], "structure": {"cell": {"a": 15.774, "b": 4.311, "c": 9.812, "beta": 127.21}, "sites": [["Y", "2a", 0, 0, 0], ["Y", "4i", 0.3072, 0, 0.317], ["Au", "2c", 0, 0, 0.5], ["Au", "4i", 0.3491, 0, 0.711], ["Ga", "4i", 0.145, 0, 0.4276], ["Ga", "4i", 0.1487, 0, 0.8745], ["Ga", "4i", 0.3394, 0, 0.9596], ["Ga", "4i", 0.4905, 0, 0.2956]], "relaxed_in": "r²SCAN", "starting_structure": "a calculated one from the Alexandria database"}, "values": {"mean_charges_e": {"Y": 1.69, "Au": -1.34, "Ga": -0.13}, "charges_of_unlike_sites_e": {"Au1": -1.07, "Au2": -1.47, "Ga1": 0.11, "Ga2": -0.31, "Ga3": -0.34, "Ga4": 0.01}, "mean_basin_volumes_Å3": {"Y": 15.9, "Au": 25.2, "Ga": 17.8}}, "ground_state": {"method": "r²SCAN", "program": "our DFT code", "energy_above_hull_meV_per_atom": 33, "magnetic_order": "none"}, "run_times": {"this_property": ["Our DFT code, r²SCAN single point with Bader charges (14 atoms, 375 k-points): 18 s on 16 vCPUs (AMD EPYC)."]}}